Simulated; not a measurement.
{"formula": "VB", "space_group": "Pnma", "property": "optical response and colour of a metal", "method": {"name": "r²SCAN", "program": "dft", "known_error": "In our tests on 21 metals, its reflectance near 633 nm missed the measured one by 4 percentage points in the median, but by 19 to 28 in copper, TiN and AuAl₂, and in an earlier test by 38 in VN."}, "notes": ["The spectrum is that of independent particles, without local fields or spin–orbit coupling. The free electrons' damping isn't calculated, but taken as 0.1 eV. The transitions between bands are smeared by 0.1 eV, and their lifetimes, which would smooth peaks and dips, are left out.", "A reflectance is a flat surface's at normal incidence, and the colour is that of its mirror reflection in daylight. They and ε are means over polarisations. The film is free-standing and has that mean ε, and the sunlight is AM1.5G. The sphere is far smaller than the wavelength, and a value for a range is a mean over photon energy.", "The lowest plasmon is taken as the first energy at which ε₁ rises through zero with an ε₂ under 2, or under 5 if that zero is sharp. The strongest peak of energy loss can lie far higher. Over 8 eV ε₁ often grazes zero, so the plasmon can be many eV wide, and another zero could have counted. Its energy hasn't been tested against measurement."], "values": {"unscreened_plasma_energy_of_free_electrons_eV": 3.59, "least_unscreened_plasma_energy_over_polarisations_eV": 3.22, "polarisation_of_plasmon_and_onset": "along c", "lowest_plasmon_eV": 11.18, "interband_onset_eV": null, "reflectance_percent": {"450 nm": 51, "550 nm": 52, "633 nm": 53, "650 nm": 53}, "permittivity_at_633_nm": {"ε1": 3.2, "ε2": 22}, "interband_ε2": {"0.5 eV": 57, "0.75 eV": 51, "1 eV": 42, "1.25 eV": 34, "1.5 eV": 29, "2 eV": 22, "3 eV": 18, "5 eV": 13}, "colour_CIELAB": {"L*": 77, "a*": 1, "b*": 1, "C*": 2}, "sunlight_absorbed_by_an_opaque_piece_percent": 43, "daylight_through_a_10_nm_film_percent": 21, "width_of_hyperbolic_range_eV": 0.0, "absorption_of_a_small_sphere_in_water_um2_per_um3": {"400 to 700 nm": 12, "700 to 1350 nm": 4.5}, "mean_interband_ε2_from_800_to_2500_nm": 42}, "structure": {"cell": {"a": 5.647, "b": 2.967, "c": 4.294}, "sites": [["V", "4c", 0.1727, 0.25, 0.12], ["B", "4c", 0.0342, 0.25, 0.608]], "relaxed_in": "r²SCAN", "starting_structure": "a calculated one from the Alexandria database"}, "ground_state": {"method": "r²SCAN", "program": "dft", "energy_above_hull_meV_per_atom": 9, "magnetic_order": "none"}, "notes_on_the_results": {"notes": ["The free electrons' plasma energy is 3.59 eV (3.5 along a, 3.2 along b and 4.0 along c). The plasmon is given for light polarised along c, where the crystal conducts best. That polarisation's ε₁ first rises through zero at 0.77 eV, but with an ε₂ of 47 that is too damped to count as a plasmon. The lowest zero that is sharp, or has little loss, is the plasmon at 11.18 eV.", "For light polarised along c, the ε₂ of the transitions between bands is already over 1 at 0.3 eV, the lowest energy that is looked at, so no onset is given. A clear window, in which it stays under 1 just above the plasmon, is looked for only where the plasmon lies under 5 eV.", "At 633 nm, depending on the polarisation, it reflects 56% along a, 48% along b and 54% along c, a contrast of 8 points.", "The absorption of a small sphere of it in water has no strong, clear peak between 0.5 and 5 eV, but rises to 38 μm² per μm³ by 5 eV. The sphere's plasmon needs ε₁ near −3.5 and a small ε₂.", "From 7.29 eV to 8 eV, the highest that is looked at, ε₁ is negative for one polarisation and positive for another, and that is the widest of several such stretches. But to count as hyperbolic it has to be larger in size than ε₂ in both, and no such range is 0.05 eV wide. Within that stretch it comes nearest at 7.60 eV, where ε is 0.58 + 6.7i along a, −1.3 + 6.2i along b and −1.0 + 7.3i along c.", "The remaining notes are on the crystal's structure and ground state.", "The crystal lies 9 meV per atom above another structure of this formula, a measured one (COD 2107291) in space group Cmcm."]}, "run_times": {"this_property": ["r²SCAN single point with independent-particle optics (8 atoms, 840 k-points, 46 empty bands): 16 min on 4 vCPUs (AMD EPYC)."]}}